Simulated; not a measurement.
{"formula": "ScTe4", "space_group": "P4/mcc", "property": "phonon-limited electrical resistivity", "method": {"name": "Harmonic phonons and their coupling to the electrons by linear response in r²SCAN, without spin–orbit coupling, and then the Boltzmann equation, whose result our own script scales to the converged plasma energy", "program": "dft", "known_error": "In our tests it gave 0.35 to 1.6 times the measured resistivities of 37 compounds, and typically 0.85 times."}, "notes": ["The mesh of phonons stands for a supercell 12 Å wide. The electrons' smearing of 0.4 eV, with which the phonons were calculated, can hide a weak charge-density wave. For the sums over the Fermi surface, the phonons and their coupling were interpolated onto a much denser mesh.", "The resistivity that is given without an axis is the inverse of the conductivity's mean over directions, the mean free path is a mean too, and the plasma energy a root mean square.", "In our tests on 20 superconductors, λ in r²SCAN was typically 1.5 times the value inferred from experiment."], "caution": "Some of these results are doubtful; see the notes after them.", "values": {"resistivity_300K_microohm_cm": 84, "resistivity_by_axis_300K_microohm_cm": {"a": 57, "c": 1700}, "resistivity_rise_300K_percent_per_K": 0.35, "resistivity_77K_microohm_cm": 17, "resistivity_of_8nm_wire_along_best_of_three_axes_300K_microohm_cm": 79, "current_weighted_mean_free_path_300K_nm": 3.9, "drude_lifetime_300K_fs": 6.5, "electronic_thermal_conductivity_by_wiedemann_franz_300K_W_per_m_K": 8.7, "plasma_energy_eV": 3.0, "plasma_energy_by_axis_eV": {"a": 3.6, "c": 0.67}, "root_mean_square_fermi_speed_1e6_m_per_s": 0.53, "states_of_both_spins_at_fermi_level_per_eV_per_atom": 0.4, "electron_phonon_coupling_lambda": 0.64, "transport_electron_phonon_coupling": 0.65, "phonon_energy_below_which_half_of_the_transport_coupling_lies_meV": 9.7, "phonon_energy_below_which_half_of_the_resistivity_at_77K_lies_meV": 8.4}, "structure": {"cell": {"a": 6.384, "c": 7.654}, "sites": [["Sc", "2a", 0, 0, 0.25], ["Te", "8m", 0.151, 0.3346, 0]], "relaxed_in": "r²SCAN+rVV10", "starting_structure": "a calculated one, made by putting other elements into a structure from the Materials Project or the Crystallography Open Database and relaxing it with the learned potential PET-OMat"}, "ground_state": {"method": "r²SCAN+rVV10", "program": "dft", "energy_above_hull_meV_per_atom": 67, "magnetic_order": "none"}, "notes_on_the_results": {"notes": ["A separate calculation in PBEsol, with spin–orbit coupling, gave 52 μΩ cm at 300 K, so either value may be well off.", "The values aren't for the structure given, but for the one to which it relaxes again in r²SCAN without dispersion forces, where its volume is 4.1% larger.", "The density of states is averaged over much less than 0.1 eV, and a mean over that range differs from it.", "In μΩ cm, the resistivity is 1207 times the transport coupling, λ_tr, over the square of the plasma energy in eV, times 0.98 for how fully 300 K excites the phonons, and times 0.98 for the rest: the current favours the states that scatter least, and the bands change within kT of the Fermi level. The rise with temperature and the value at 77 K are by Ziman's formula, which at 77 K lay 10 to 80% above the full Boltzmann equation in our tests.", "The wire is a square one along a, the best of three directions at right angles, whose walls scatter every electron diffusely. Wires in other directions may differ: in our two tests on cubic metals, they gave up to 7% more in NiAl, and about twice as much in ReO₃.", "The mean free path isn't scaled to the converged plasma energy, and its convergence with the mesh for the Fermi surface wasn't checked. With an eighth of the points on the mesh for the Fermi surface, the resistivity comes out within 1%, and changes by up to 3% along single directions, and the wire's differs by under 1%. The full mesh's density of states is within 3% of the converged one. The phonons' own mesh wasn't refined. At q = (0, 0, 0.5), q = (0.5, 0, 0) and q = (0.5, 0.5, 0.5) in the reciprocal axes of the cell that is given, where a distortion would double the primitive cell, the phonons are merely interpolated, so an instability there could be missed.", "The Fermi level lies on a narrow peak, where the density of states is 26% above its mean over about 0.2 eV either way. The smeared phonons don't feel that peak, and scattering would wash it out, so λ may be too high."]}, "run_times": {"this_property": ["r²SCAN single point, 2 runs (10 atoms): 6 s (36 k-points) and 11 s (256 k-points) on 4 vCPUs.", "r²SCAN relaxation (10 atoms, 128 k-points, 7 steps): 19 s on 4 vCPUs (AMD EPYC 9R45).", "r²SCAN DFPT electron–phonon coupling with its ground state, Boltzmann resistivity and Eliashberg equations (10 atoms, 108 k-points, 4-point q-mesh, 2,048-point fine k- and q-mesh): 50 min on 60 vCPUs (Intel Xeon).", "Together these used 50 vCPU-hours."]}}